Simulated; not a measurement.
{"formula": "Sr3GaAlGe2", "space_group": "Imm2", "property": "orbital make-up of the electronic states", "method": {"name": "r²SCAN, with Löwdin's projections of the states", "program": "our DFT code", "known_error": "In our tests on 61 crystals, our DFT code and VASP agreed within 0.05 eV on a centre and 1 point on a share nine times in ten, but another choice of orbitals often changes a share by 10 to 60% of itself, and typically moves a centre by 0.1 eV, or by 0.3 for an early metal's d and 0.7 for a metal's p."}, "notes": ["Our DFT code projects the states on free atoms' orbitals, made orthogonal by Löwdin's method, and our own script averages over energy, so counts and shares are approximate.", "A shell's centre is the mean energy of the middle 80% of its filled states, over all its element's atoms, and its marks are the means around their 10% and 90% points. Its count includes its share of the bonds, so a formally empty shell has one too.", "Energies are from the Fermi level, and states are counted down to −17 eV. A shell may have gaps between its marks, so its centre is a mean and needn't be a level. Weight in a distant band can pull a mark far out, and the centre too.", "Densities of states are of both spins, and are converged to about 5%, except beside narrow peaks and in dips. Those at the Fermi level are averaged over about 0.1 eV, so beside a steep edge they take in its tail.", "The rest of the states lies in shells that aren't named, such as most elements' outer s, or in no orbital, as between the atoms. Most metals' empty p shells aren't projected on, so their neighbours' counts and shares take in part of that weight.", "The empty d shell of Sr is projected on for the shares, and not for the counts.", "The d shell of Sr is wide enough to take in part of the neighbours' states, so its weight at the Fermi level can be too high."], "values": {"filled_shells": {"Ga 4s": {"electrons_per_atom": 1.2, "centre_eV": -6.8, "lower_mark_eV": -9.5, "upper_mark_eV": -3.4}, "Ga 4p": {"electrons_per_atom": 2.6, "centre_eV": -2.59, "lower_mark_eV": -7.6, "upper_mark_eV": -0.6}, "Al 3p": {"electrons_per_atom": 2.5, "centre_eV": -2.82, "lower_mark_eV": -8.1, "upper_mark_eV": -0.7}, "Ge 4s": {"electrons_per_atom": 1.5, "centre_eV": -8.41, "lower_mark_eV": -9.5, "upper_mark_eV": -4.6}, "Ge 4p": {"electrons_per_atom": 3.7, "centre_eV": -2.09, "lower_mark_eV": -4.5, "upper_mark_eV": -1.0}}, "states_at_the_fermi_level_per_eV_per_atom": 0.26, "mean_states_per_eV_per_atom_in_ranges_from_the_fermi_level": {"−1.5 to 0 eV": 0.45, "−0.3 to 0 eV": 0.25, "0 to 0.3 eV": 0.25, "0 to 1.5 eV": 0.48}, "shares_at_the_fermi_level_percent": {"Sr 4d": 55, "Ge 4p": 15, "Ga 4p": 11, "Al 3p": 10, "Ga 4s": 2, "the rest": 7}, "states_at_the_fermi_level_per_eV_per_atom_of_its_element": {"Sr 4d": 0.34, "Ga 4s": 0.038, "Ga 4p": 0.2, "Al 3p": 0.19, "Ge 4s": 0.002, "Ge 4p": 0.14}}, "structure": {"cell": {"a": 4.222, "b": 4.835, "c": 19.098}, "sites": [["Sr", "2a", 0, 0, 0], ["Sr", "2a", 0, 0, 0.3667], ["Sr", "2b", 0, 0.5, 0.6798], ["Ga", "2b", 0, 0.5, 0.1176], ["Al", "2b", 0, 0.5, 0.2474], ["Ge", "2a", 0, 0, 0.5421], ["Ge", "2a", 0, 0, 0.8218]], "relaxed_in": "r²SCAN", "starting_structure": "a calculated one from the Open Quantum Materials Database"}, "ground_state": {"method": "r²SCAN", "program": "our DFT code", "energy_above_hull_meV_per_atom": 0, "magnetic_order": "none"}, "notes_on_the_results": {"notes": ["Within 1.5 eV of the Fermi level the density of states, per eV and atom and averaged over about 0.1 eV, is highest (0.82) at −1.30 eV. It stays above half of that from −2.83 to −0.78 eV, which reaches beyond those 1.5 eV. Within 1.5 eV of the Fermi level it is lowest (0.20) at −0.30 eV."]}, "run_times": {"this_property": ["Our DFT code, r²SCAN single point with density of states, 2 runs (7 atoms, 9×9×9 k-mesh, 16×16×16 k-mesh for the density of states): 57 to 68 s each on 16 vCPUs (AMD EPYC).", "Of these, the runs added for the analysis of the shells (methods run: r²SCAN) used 18 vCPU-minutes.", "Of these, the runs added for the analysis of the Fermi level (methods run: r²SCAN) used 15 vCPU-minutes.", "A calculation may also rest on runs that weren't added for it."]}}